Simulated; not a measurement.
{"formula": "Ca4CeTh3As8", "space_group": "R-3m", "property": "orbital make-up of the electronic states", "method": {"name": "r²SCAN+rVV10, with Löwdin's projections of the states", "program": "our DFT code", "known_error": "In our tests on 61 crystals, our DFT code and VASP agreed within 0.05 eV on a centre and 1 point on a share nine times in ten, but another choice of orbitals often changes a share by 10 to 60% of itself, and typically moves a centre by 0.1 eV, or by 0.3 for an early metal's d and 0.7 for a metal's p."}, "notes": ["Our DFT code projects the states on free atoms' orbitals, made orthogonal by Löwdin's method, and our own script averages over energy, so counts and shares are approximate.", "A shell's centre is the mean energy of the middle 80% of its filled states, over all its element's atoms, and its marks are the means around their 10% and 90% points. Its count includes its share of the bonds, so a formally empty shell has one too.", "Energies are from the valence-band top, and states are counted down to −12 eV, or −17 for Ce 5d, Th 6d, As 4s and As 4p. A shell may have gaps between its marks, so its centre is a mean and needn't be a level. Weight in a distant band can pull a mark far out, and the centre too.", "The shares of the highest filled and the lowest empty state are means over any states that are degenerate with them. Those within 0.3 eV can differ, since a flatter band nearby can outweigh that state.", "In reality the 5f states of Th are much changed by spin–orbit coupling and by correlation, which are left out, so their figures are only a rough guide.", "The rest of the states lies in shells that aren't named, such as most elements' outer s, or in no orbital, as between the atoms. Most metals' empty p shells aren't projected on, so their neighbours' counts and shares take in part of that weight.", "The empty d shell of Ca is projected on for the shares, and not for the counts.", "The d shells of Ca, Ce and Th are wide enough to take in part of the neighbours' states, so their weight in the filled states can be too high.", "The f shell of Th is empty in the free atom, so its count is mixed in from other states, and its weight in the filled states depends much on the projection.", "These states are calculated without spin–orbit coupling, which would split Ce 4f, Th 5f and Th 6d.", "The remaining notes are on the crystal's structure and ground state.", "r²SCAN leaves the 4f electron of trivalent Ce at the Fermi level, which can make an insulator a metal. A partly filled 4f shell has several states in r²SCAN, and a calculation can end in one that is up to 0.1 eV per atom above the lowest.", "With spin–orbit coupling a gap in r²SCAN+rVV10 is usually too narrow, so it needn't be nearer the real one than the gap without."], "caution": "The crystal's structure or ground state is in some doubt; see the notes after the results.", "structure": {"cell": {"a": 8.534, "c": 20.552}, "sites": [["Ca", "3a", 0, 0, 0], ["Ca", "9e", 0.5, 0, 0], ["Ce", "3b", 0, 0, 0.5], ["Th", "9d", 0.5, 0, 0.5], ["As", "6c", 0, 0, 0.2474], ["As", "18h", 0.1649, 0.8351, 0.5798]], "relaxed_in": "r²SCAN+rVV10", "starting_structure": "a calculated one from the Alexandria database"}, "values": {"filled_shells": {"Ce 5d": {"electrons_per_atom": 2.2, "centre_eV": null, "lower_mark_eV": null, "upper_mark_eV": -0.8}, "Ce 4f": {"electrons_per_atom": 1.0, "centre_eV": -0.6, "lower_mark_eV": -1.5, "upper_mark_eV": -0.2}, "Th 6d": {"electrons_per_atom": 2.5, "centre_eV": null, "lower_mark_eV": null, "upper_mark_eV": -0.9}, "Th 5f": {"electrons_per_atom": 0.5, "centre_eV": -0.91, "lower_mark_eV": -4.0, "upper_mark_eV": -0.3}, "As 4s": {"electrons_per_atom": 1.6, "centre_eV": -9.45, "lower_mark_eV": -9.9, "upper_mark_eV": -8.5}, "As 4p": {"electrons_per_atom": 4.1, "centre_eV": -1.42, "lower_mark_eV": -2.7, "upper_mark_eV": -0.5}}, "shares_within_0.3_eV_of_the_valence_band_top_percent": {"As 4p": 63, "Th 5f": 13, "Ce 4f": 12, "Ca 3d": 6, "Th 6d": 3, "Ce 5d": 1, "the rest": 2}, "shares_within_0.3_eV_of_the_conduction_band_bottom_percent": {"Ce 4f": 90, "Th 6d": 3, "As 4p": 2, "Ca 3d": 2, "Th 5f": 1, "Ce 5d": 1, "the rest": 1}, "shares_of_the_highest_filled_state_percent": {"As 4p": 61, "Ce 4f": 21, "Th 5f": 17, "the rest": 1}, "shares_of_the_lowest_empty_state_percent": {"Ce 4f": 88, "Th 6d": 6, "Ca 3d": 4, "Ce 5d": 1, "As 4p": 1, "the rest": 1}}, "ground_state": {"method": "r²SCAN+rVV10", "program": "our DFT code", "energy_above_hull_meV_per_atom": 1, "magnetic_order": "none"}, "notes_on_the_results": {"notes": ["Part of Ce 5d lies far down, among the s bands, which pull its lower mark down to −8.8 eV, and can pull its centre too, which comes out at −2.34 eV, so neither is given as a value.", "Part of Th 6d lies far down, among the s bands, which pull its lower mark down to −9.1 eV, and can pull its centre too, which comes out at −2.51 eV, so neither is given as a value.", "The remaining notes are on the crystal's structure and ground state.", "At its size, the gap in r²SCAN+rVV10 is typically 20 to 40% too narrow, by our tests, and can be under half the real one.", "Its Ce comes out tetravalent, with no moment, which is doubtful in a compound without N, O, F or Cl: in our tests Ce was trivalent in all 30 such compounds that had a gap and a measured structure, though most of their formulas ask for that. So the real crystal, if it exists, may have moments on Ce, and then a narrower gap or none, whatever the method's usual error."]}, "run_times": {"this_property": ["Our DFT code, r²SCAN+rVV10 single point with density of states, 2 runs (16 atoms, 5×5×5 k-mesh, 8×8×8 k-mesh for the density of states): 56 to 82 s each on 16 vCPUs (Intel Xeon).", "Of these, the runs added for the analysis of the shells (methods run: r²SCAN+rVV10) used 22 vCPU-minutes.", "Of these, the runs added for the analysis of the band edges (methods run: r²SCAN+rVV10) used 15 vCPU-minutes.", "A calculation may also rest on runs that weren't added for it."]}}